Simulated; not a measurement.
{"formula": "TaP3", "space_group": "Imm2", "property": "optical response and colour of a metal", "method": {"name": "r²SCAN", "program": "dft", "known_error": "In our tests on 21 metals, its reflectance near 633 nm missed the measured one by 4 percentage points in the median, but by 19 to 28 in copper, TiN and AuAl₂, and in an earlier test by 38 in VN."}, "notes": ["The spectrum is that of independent particles, without local fields or spin–orbit coupling. The free electrons' damping isn't calculated, but taken as 0.1 eV. The transitions between bands are smeared by 0.1 eV, and their lifetimes, which would smooth peaks and dips, are left out.", "A reflectance is a flat surface's at normal incidence, and the colour is that of its mirror reflection in daylight. They and ε are means over polarisations. The film is free-standing and has that mean ε, and the sunlight is AM1.5G. The sphere is far smaller than the wavelength, and a value for a range is a mean over photon energy. The dip is the lowest clear local minimum from 390 to 750 nm, and its place is only rough.", "The lowest plasmon is taken as the first energy at which ε₁ rises through zero with an ε₂ under 2, or under 5 if that zero is sharp."], "values": {"unscreened_plasma_energy_of_free_electrons_eV": 1.65, "least_unscreened_plasma_energy_over_polarisations_eV": 1.09, "polarisation_of_plasmon_and_onset": "along a", "lowest_plasmon_eV": null, "interband_onset_eV": null, "reflectance_percent": {"450 nm": 47, "550 nm": 41, "633 nm": 41, "650 nm": 41}, "permittivity_at_633_nm": {"ε1": 15, "ε2": 11}, "dip_in_reflectance": {"wavelength_nm": 570, "reflectance_percent": 40}, "interband_ε2": {"0.5 eV": 24, "0.75 eV": 14, "1 eV": 14, "1.25 eV": 13, "1.5 eV": 14, "2 eV": 11, "3 eV": 18, "5 eV": 19}, "colour_CIELAB": {"L*": 70, "a*": 2, "b*": -6, "C*": 6}, "sunlight_absorbed_by_an_opaque_piece_percent": 55, "daylight_through_a_10_nm_film_percent": 32, "width_of_hyperbolic_range_eV": 0.0, "absorption_of_a_small_sphere_in_water_um2_per_um3": {"400 to 700 nm": 6.0, "700 to 1350 nm": 3.7}, "mean_interband_ε2_from_800_to_2500_nm": 14}, "structure": {"cell": {"a": 3.352, "b": 7.774, "c": 4.908}, "sites": [["Ta", "2a", 0, 0, 0], ["P", "2b", 0, 0.5, 0.1139], ["P", "4d", 0, 0.315, 0.789]], "relaxed_in": "r²SCAN", "starting_structure": "a calculated one from the Alexandria database"}, "ground_state": {"method": "r²SCAN", "program": "dft", "energy_above_hull_meV_per_atom": 55, "magnetic_order": "none"}, "notes_on_the_results": {"notes": ["The free electrons' plasma energy is 1.65 eV (2.2 along a, 1.1 along b and 1.5 along c). The plasmon is given for light polarised along a, where the crystal conducts best. That polarisation's ε₁ first rises through zero at 0.21 eV, but with an ε₂ of 111 that is too damped to count as a plasmon. That polarisation has no plasmon up to 21 eV.", "Up to 8 eV, the mean ε₂ of the transitions between bands has a local peak of 24 at 3.9 eV. For light polarised along a, the ε₂ of the transitions between bands is already over 1 at 0.3 eV, the lowest energy that is looked at, so no onset is given.", "At 633 nm, depending on the polarisation, it reflects 38% along a, 43% along b and 43% along c, a contrast of 5 points.", "Between 0.5 and 5 eV, a small sphere of it in water absorbs with its most prominent peak at 2.08 eV, where its cross-section for each volume is 5.8 μm² per μm³ and ε is 8.0 + 10i for the polarisation that absorbs most. By 5 eV that cross-section has risen further, to 28. The sphere's plasmon needs ε₁ near −3.5 and a small ε₂.", "From 4.02 eV to 5.39 eV, ε₁ is negative for one polarisation and positive for another, and that is the widest of several such stretches. But to count as hyperbolic it has to be larger in size than ε₂ in both, and no such range is 0.05 eV wide. Within that stretch it comes nearest at 4.28 eV, where ε is 2.1 + 14i along a, 10 + 21i along b and −3.1 + 22i along c."]}, "run_times": {"this_property": ["r²SCAN single point with independent-particle optics (4 atoms, 864 k-points, 432-point k-mesh for the optics, 40 bands, k·p interpolation between the k-points): 32 s on 4 vCPUs (AMD EPYC)."]}}